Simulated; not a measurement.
{"formula": "Ca4RhAg", "space_group": "P4/mmm", "property": "relaxed structure and formation energy", "method": {"name": "r²SCAN", "program": "dft", "known_error": "On alloys and other crystals with few anions or none in our tests, it missed measured formation enthalpies by 0.05 eV per atom and volumes by 1.5% on average. Its competing phases and elements may have used any of our builds. Put on one zero, their energies agreed within 0.13 meV per atom in nine of ten, but about one magnetic run in fifty ended in another state."}, "notes": ["A learned potential took the relaxation's first steps, and DFT finished it. No distortion of lower symmetry was looked for, except any that an order of spins or orbitals brings, so the crystal may be unstable against one.", "The hull is built from a list of measured and predicted phases of these elements, in the same method. Most of those were relaxed by a learned potential and then loosely by DFT, which in a few left the potential's cell as it was.", "In our tests the cohesive energies of 22 transition metals missed by 0.4 eV per atom on average, and a compound carries its elements' errors in proportion.", "The states at the Fermi level are averaged over about 0.1 eV.", "The formation energy is relative to fcc Ca, fcc Rh and fcc Ag."], "values": {"formation_energy_eV_per_atom": -0.221, "energy_above_hull_meV_per_atom": 88, "cohesive_energy_eV_per_atom": 3.0, "band_gap_eV": 0.0, "states_at_fermi_level_per_eV_per_atom": 0.37, "unenhanced_sommerfeld_coefficient_mJ_per_K2_per_mol_of_atoms": 0.88, "density_g_per_cm3": 3.46, "volume_Å3_per_atom": 29.69, "magnetic_order": "none", "dimensions_of_bonding": 3, "is_polar": false, "nearest_neighbours_Å": {"Ca–Rh": 3.0, "Ca–Ag": 3.14}, "neighbours": {"Ca": "2 Rh at 3.00 Å, 2 Ag at 3.14 Å and 6 Ca (1 at 3.33, 4 at 3.52 and 1 at 3.84 Å)", "Rh": "8 Ca at 3.00 Å [cube]", "Ag": "8 Ca at 3.14 Å [cube]"}, "lowest_mixture_of_other_formulas": [{"formula": "Ca6RhAg2", "space_group": "P-62m", "share_of_atoms": 0.5, "formation_energy_eV_per_atom": -0.287, "structure_is_by_analogy": true}, {"formula": "Ca5Rh2", "space_group": "C2/c", "share_of_atoms": 0.389, "formation_energy_eV_per_atom": -0.333, "structure_is_from": "Alexandria"}, {"formula": "CaAg", "space_group": "Cmcm", "share_of_atoms": 0.111, "formation_energy_eV_per_atom": -0.306, "structure_is_from": "the Materials Project"}], "energy_above_that_mixture_meV_per_atom": 86}, "structure": {"cell": {"a": 4.985, "c": 7.169}, "sites": [["Ca", "4i", 0, 0.5, 0.2325], ["Rh", "1a", 0, 0, 0], ["Ag", "1d", 0.5, 0.5, 0.5]], "relaxed_in": "r²SCAN", "before_relaxation": {"source": "a calculated one from the Alexandria database", "space_group": "P4/mmm", "cell": {"a": 5.006, "c": 7.235}, "sites": [["Ca", "4i", 0, 0.5, 0.2321], ["Rh", "1a", 0, 0, 0], ["Ag", "1d", 0.5, 0.5, 0.5]]}}, "notes_on_the_results": {"notes": ["The crystal lies 88 meV per atom above another structure of this formula, one from Alexandria in space group C2/c. That structure has a formation energy of −0.309 eV per atom and 29.3 Å³ per atom, and is listed with 12 atoms in its primitive cell. On its own mesh of k-points, that structure's gap is zero in r²SCAN.", "No lower state came from starting with parallel spins."]}, "run_times": {"relaxation_and_ground_state": ["The learned potential PET-MAD, first guess at the structure, which DFT may not use (6 atoms): 10 s on 4 vCPUs (Intel Xeon).", "r²SCAN single point, 5 runs (6 atoms): from 7 s (245 k-points, light settings) to 14 s (64 k-points, spin-polarised) on 4 vCPUs (Intel Xeon), summing to 57 s.", "r²SCAN relaxation (6 atoms, 216 k-points, 4 steps): 13 s on 4 vCPUs (Intel Xeon).", "r²SCAN single point with band energies (6 atoms, 256 k-points, bands at 144 k-points): 14 s on 4 vCPUs (Intel Xeon).", "Together these used 6.3 vCPU-minutes."]}}